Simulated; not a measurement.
{"formula": "ErAu", "space_group": "Pm-3m", "property": "a structure, formation energy and energy above competing phases from up to four learned potentials", "method": {"name": "a look by learned potentials, starting from the crystal as relaxed in r²SCAN", "program": "UPET 0.3.1; MACE 0.3.16; ASE 3.30", "run_in": "the learned potential PET-OMat", "as_run": ["Learned potentials relaxed the crystal again, with its symmetry kept, so the structure and all values here come from their relaxations and not from DFT's. They give no moments and no gap. This is PET-OMat's structure."], "in_general": "Up to four learned potentials, and not DFT, relax the crystal, its elements and its likeliest competing phases: PET-MAD 1.6 and PET-OMATPES, which learned r²SCAN, and PET-OMat and MACE-MPA-0, which learned PBE. The first that suits it gives the values. None has dispersion or tells magnetic orders apart. For nine in ten dense, nonmagnetic crystals, volume was within 1% of r²SCAN's, and energy above competing phases within 25 meV per atom. ASE relaxes each structure, and our own scripts compare their energies. A gas is taken as a solid, with a fixed correction to r²SCAN's gas in the potentials that learned that functional.", "caveats": ["PET-OMat learned PBE, so this tool's usual accuracy against r²SCAN doesn't hold here. In our tests its volumes were typically 2% larger than r²SCAN's, and its formation energies up to 0.3 eV per atom higher, though most of that cancelled in the energy above competing phases.", "Our PAW files hold the 4f electrons of Er in the core, as those of a trivalent ion, so its 4f moments and levels are left out unless a method treats that shell by name."]}, "notes": ["potential | learned from | space group | volume (Å³ per atom) | formation energy (eV per atom) | height above the lowest mixture (meV per atom) | height above the formula's lowest other listed structure (meV per atom)", "PET-MAD is left out, since it didn't learn Er soundly. PET-OMATPES is left out, since it learned Er with 4f in the valence, where our DFT holds it in the core.", "PET-OMat learned PBE, so this tool's usual accuracy against r²SCAN doesn't hold here. In our tests its volumes were typically 2% larger than r²SCAN's, and its formation energies up to 0.3 eV per atom higher, though most of that cancelled in the energy above competing phases.", "Fixed settings of the potentials' relaxations of a crystal and its competing phases, unless a run says otherwise: BFGS moves the atoms and the cell together, in steps of up to 0.15 Å, until the forces are under 0.003 eV/Å or ten energies in a row lie within 0.04 meV per atom. It stops after 300 steps, or fewer in a cell of over 20 atoms, and has then settled only if its energy moved by under 2 meV per atom in the last fifth of those steps."], "values": {"volume_in_a_learned_potential_at_its_own_relaxed_structure_in_Å³_per_atom": 22.67, "formation_energy_in_a_learned_potential_at_its_own_relaxed_structures_in_eV_per_atom": -0.899, "energy_above_competing_phases_in_a_learned_potential_at_its_own_relaxed_structures_in_meV_per_atom": 24}, "structure": {"cell": {"a": 3.536}, "sites": [["Er", "1a", 0, 0, 0], ["Au", "1b", 0.5, 0.5, 0.5]], "relaxed_in": "r²SCAN", "starting_structure": "a measured one from the Crystallography Open Database"}, "notes_on_the_results": {"notes": ["Learned potentials relaxed the crystal again, with its symmetry kept, so the structure and all values here come from their relaxations and not from DFT's. They give no moments and no gap. This is PET-OMat's structure.", "Relaxed ErAu: space group Pm-3m, 2 atoms in the primitive cell, 22.67 Å³ per atom, 13.34 g/cm³", "{\"group\": \"Pm-3m\", \"cell\": {\"a\": 3.566}, \"sites\": [[\"Er\", \"1a\", 0, 0, 0], [\"Au\", \"1b\", 0.5, 0.5, 0.5]]}", "Neighbours: Er has 8 Au at 3.09 Å and 6 Er at 3.57 Å. Au has 8 Er at 3.09 Å and 6 Au at 3.57 Å.", "PET-OMat | PBE | Pm-3m | 22.67 | −0.899 | −65 | 24", "MACE-MPA-0 | PBE | Pm-3m | 22.76 | −0.890 | −70 | 18", "Each potential's energies are on its own scale. It relaxed the elements too, and the listed phases that were likeliest to compete: 4 compounds of other formulas and 2 other structures of this formula. In PET-OMat the energy above these competing phases is 24 meV per atom, which is the height above the lowest other listed structure.", "In PET-OMat, the lowest mixture is 58% Er₃Au₄ (structure by analogy, space group R-3) and 42% Er₃Au₂ (structure by analogy, space group P4/mbm), by atoms. In MACE-MPA-0, it is 70% Er₃Au₄ (structure by analogy, space group R-3) and 30% Er₂Au (from the Materials Project, space group Pnma), by atoms. In each potential, the formula's lowest other listed structure is ErAu (from the Materials Project, space group Cmcm).", "Relaxing the crystal took 3 steps in PET-OMat and 3 steps in MACE-MPA-0."]}, "run_times": {"this_calculation": ["The learned potentials MACE-MPA-0 and PET-OMat, relaxation in each, 10 runs: from 7 s (2 atoms) to 19 s (34 atoms) on 4 vCPUs (Intel Xeon), summing to 1.9 min.", "The learned potentials MACE-MPA-0, PET-MAD, PET-OMat and PET-OMATPES, relaxation in each (1 atom): 28 s on 4 vCPUs (AMD EPYC).", "Together these used 9.5 vCPU-minutes."]}}